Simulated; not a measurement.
{"formula": "WB2", "space_group": "P6_3/mmc", "property": "relaxed structure and ground state", "method": {"name": "revPBE+D3", "program": "dft", "in_general": "The crystal is relaxed with density functional theory in a plane-wave PAW code, using revPBE+D3, with spin. That is revPBE, a GGA functional, with the D3(BJ) correction for dispersion forces. DFT starts from a learned potential's guess (PET-MAD or PET-OMat) where that lies near the starting structure, and from the starting structure too where the guess goes far. A few collinear magnetic orders are tried wherever a moment survives, and the relaxation keeps the starting symmetry unless such an order lowers it. All this is at 0 K, for perfectly ordered crystals, without zero-point energy, spin–orbit coupling or a Hubbard U.", "caveats": ["This compound was long called W₂B₅, but is now known to be W₂B₄."]}, "values": {"volume_Å3_per_atom": 8.94, "density_g_per_cm3": 12.73, "formation_energy_eV_per_atom": -0.418, "band_gap_eV": 0.0, "magnetic_order": "none"}, "structure": {"cell": {"a": 2.98, "c": 13.938}, "sites": [["W", "4f", "1/3", "2/3", 0.6351], ["B", "2b", 0, 0, 0.25], ["B", "2c", "1/3", "2/3", 0.25], ["B", "4f", "1/3", "2/3", 0.0232]], "relaxed_in": "revPBE+D3", "starting_structure": "a calculated one from the Materials Project", "before_relaxation": {"space_group": "P6_3/mmc", "cell": {"a": 3.015, "c": 13.957}, "sites": [["W", "4f", "1/3", "2/3", 0.6356], ["B", "2b", 0, 0, 0.25], ["B", "2c", "1/3", "2/3", 0.25], ["B", "4f", "1/3", "2/3", 0.0233]]}}, "measured": ["Measured at an unlisted temperature: a = 2.983 Å and c = 13.879 Å (Arkiv foer Kemi 30, 115, 1969; COD 1510852). The relaxed volume is 0.2% larger. In the measured cell, the relaxed fractional coordinates put every atom within 0.04 Å of its measured place."], "notes_on_the_results": {"notes": ["Relaxed WB₂: space group P6_3/mmc, 12 atoms in the primitive cell, 8.94 Å³ per atom, 12.73 g/cm³", "Neighbours: W has 10 B (1 at 2.21, 3 at 2.32 and 6 at 2.35 Å) and 7 W (6 at 2.98 and 1 at 3.20 Å). B1 has 3 B at 1.72 Å and 6 W at 2.35 Å. B2 has 3 B at 1.72 Å and 6 W at 2.35 Å. B3 has 3 B at 1.84 Å and 4 W (1 at 2.21 and 3 at 2.32 Å).", "Formation energy: −0.418 eV per atom, from bcc W (space group Im-3m) and α-rhombohedral B (space group R-3m).", "Magnetism: no moments. No lower state came from starting with parallel spins.", "Band gap (revPBE+D3): none, so it is a metal. The density of states at the Fermi level, averaged over about 0.1 eV, is 0.26 per eV per atom."]}, "run_times": {"this_calculation": ["The learned potential PET-MAD, first guess at the structure, which DFT may not use (12 atoms): 14 s on 4 vCPUs (Intel Xeon).", "revPBE+D3 single point, 5 runs (12 atoms): from 3 s (432 k-points, light settings) to 6 s (1,156 k-points) on 4 vCPUs (AMD EPYC), summing to 22 s.", "revPBE+D3 relaxation (12 atoms, 432 k-points, 7 steps): 6 s on 4 vCPUs (AMD EPYC).", "revPBE+D3 relaxation (12 atoms, 1,156 k-points, 4 steps): 11 s on 16 vCPUs (Intel Xeon).", "revPBE+D3 single point with band energies (12 atoms, 507 k-points, bands at 174 k-points): 7 s on 4 vCPUs (AMD EPYC).", "s-dftd3, D3 dispersion energies at several volumes (12 atoms): 1 s on 4 vCPUs (Intel Xeon).", "Together these used 6.3 vCPU-minutes."]}}